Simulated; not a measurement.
{"formula": "Sc4GaSnC2", "space_group": "P-6m2", "property": "plasma frequency and Fermi velocity", "method": {"name": "r²SCAN", "program": "The DFT code and BoltzTraP2 26.3.1", "known_error": "In our tests on 28 metals, its plasma frequencies missed the measured ones by 13% in the median and were mostly too high, most of all in the magnets Fe and FeSn, at 1.7 and 2.6 times the measured."}, "notes": ["BoltzTraP2 interpolated the bands from 300 irreducible k-points. The sums over the Fermi surface are at 300 K, without spin–orbit coupling. The plasma frequency is Drude's, unscreened. All electrons are taken to have one mean free path λ, which isn't calculated. Correlations that make electrons heavier are left out."], "values": {"plasma_frequency_eV": 4.53, "rms_fermi_velocity_1e5_m_per_s": 9.62, "resistivity_times_mean_free_path_1e-16_ohm_m2": 23.5, "lowest_plasma_frequency_eV": 0.29, "highest_plasma_frequency_eV": 5.54, "resistivity_times_mean_free_path_along_best_axis_1e-16_ohm_m2": 15.7, "resistivity_times_mean_free_path_along_worst_axis_1e-16_ohm_m2": null}, "structure": {"cell": {"a": 3.339, "c": 14.681}, "sites": [["Sc", "2g", 0, 0, 0.326], ["Sc", "2h", "1/3", "2/3", 0.159], ["Ga", "1a", 0, 0, 0], ["Sn", "1d", "1/3", "2/3", 0.5], ["C", "2i", "2/3", "1/3", 0.246]], "relaxed_in": "r²SCAN", "starting_structure": "a calculated one from the Open Quantum Materials Database"}, "ground_state": {"method": "r²SCAN", "program": "dft", "energy_above_hull_meV_per_atom": 48, "magnetic_order": "none"}, "notes_on_the_results": {"notes": ["The plasma frequency is 5.54 eV in the ab plane and 0.29 along c, with a root mean square of 4.53. On their own k-mesh, these sums have 0.15 states per eV and atom at the Fermi level.", "The resistivity times λ is 15.7 × 10⁻¹⁶ Ω m² in the ab plane and 5100 along c, with a harmonic mean of 23.5. A product of over 999 isn't given as a value, since it is only rough, and the k-mesh's noise can make it far too low."]}, "run_times": {"this_property": ["r²SCAN single point with band energies, 2 runs (8 atoms, 432 k-points): 19 s (bands at 72 k-points) and 29 s (bands at 132 k-points) on 4 vCPUs (AMD EPYC).", "r²SCAN single point with band energies, 3 runs (8 atoms, 432 k-points): from 10 s (bands at 300 k-points) to 21 s (bands at 320 k-points) on 16 vCPUs (AMD EPYC), summing to 42 s.", "BoltzTraP2, band interpolation and Boltzmann transport, 3 runs (8 atoms, 5 bands): from 6 s (72 irreducible k-points) to 9 s (300 irreducible k-points) on 4 vCPUs (AMD EPYC), summing to 21 s.", "Together these used 16 vCPU-minutes."]}}